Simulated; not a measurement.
{"formula": "Mg2Au6Al", "space_group": "P4_2/mnm", "property": "Bader charges", "method": {"name": "r²SCAN, with Bader's analysis of the density", "program": "our DFT code", "known_error": "In our tests on over 100 crystals, our DFT code's and VASP's mean charges of an element differed by 0.01 e in the median, and by about 0.3 e at most, in perchlorates, where our DFT code's match a calculation with all the electrons."}, "notes": ["Sites are numbered by element in the order of the structure's list, and are given only where an element's atoms differ by 0.05 e or more.", "A Bader charge is not an oxidation state: in a salt it's usually smaller, and in an alloy it also counts how the atoms share the space.", "Our own script averages the atoms' charges, and gives any maximum of the density on a bond between two like atoms of a non-metal or metalloid to those atoms.", "Electrons between the atoms, as in an electride, count as an atom's unless the density has a maximum there.", "The values leave out spin–orbit coupling."], "values": {"mean_charges_e": {"Mg": 1.65, "Au": -0.88, "Al": 1.97}, "charges_of_unlike_sites_e": {"Au1": -1.07, "Au2": -0.78}, "mean_basin_volumes_Å3": {"Mg": 5.4, "Au": 22.6, "Al": 6.3}}, "structure": {"cell": {"a": 8.381, "c": 4.35}, "sites": [["Mg", "4f", 0.2976, 0.2976, 0], ["Au", "4g", 0.3746, 0.6254, 0], ["Au", "8i", 0.0296, 0.676, 0], ["Al", "2a", 0, 0, 0]], "relaxed_in": "r²SCAN", "starting_structure": "a calculated one from the Alexandria database"}, "ground_state": {"method": "r²SCAN", "program": "our DFT code", "energy_above_hull_meV_per_atom": 0, "magnetic_order": "none"}, "run_times": {"this_property": ["Our DFT code, r²SCAN single point with Bader charges (18 atoms, 300 k-points): 24 s on 16 vCPUs (Intel Xeon)."]}}